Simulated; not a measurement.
{"formula": "Y3Al5O12", "space_group": "Ia-3d", "property": "sound speeds, the Debye temperature, and rough estimates of the thermal conductivity", "method": {"name": "Christoffel's equation for sound, starting from the crystal as relaxed in BEEF-vdW", "program": "VASP 6.6.1", "run_in": "BEEF-vdW", "by_quantity": ["Debye temperature, longitudinal speed of sound, transverse speed of sound: BEEF-vdW, from the elastic constants"], "in_general": "The elastic constants, from strained cells in the ground state's own method, give the speeds and the Debye temperature. Cahill's model gives the conductivity of a glass, and Slack's formula a rough one for the crystal, with no scattering calculated and the anharmonicity guessed from Poisson's ratio. In our test on 51 measured crystals, with r²SCAN's elastic constants, Slack's was typically off by a factor of 2.6, either way. The ground state's own program gives the stresses. Our own scripts fit the elastic constants to them, and apply the published formulas."}, "values": {"longitudinal_sound_speed_of_a_polycrystal_in_km/s": 8.33, "shear_sound_speed_of_a_polycrystal_in_km/s": 4.86, "Debye_mean_of_the_sound_speeds_in_km/s": 5.39, "highest_sound_speed_in_any_direction_in_km/s": 8.37, "lowest_sound_speed_in_any_direction_in_km/s": 4.77, "acoustic_impedance_of_a_polycrystal_in_MRayl": 36.7, "Debye_temperature_from_the_elastic_constants_in_K": 717, "least_lattice_thermal_conductivity_at_300_K_by_Cahill's_model_in_W/(m_K)": 1.47, "lattice_thermal_conductivity_at_300_K_by_Slack's_formula_in_W/(m_K)": 6.6}, "structure": {"cell": {"a": 12.135}, "sites": [["Y", "24c", 0.125, 0, 0.25], ["Al", "16a", 0, 0, 0], ["Al", "24d", 0.375, 0, 0.25], ["O", "96h", 0.0303, 0.05, 0.6492]], "relaxed_in": "BEEF-vdW", "starting_structure": "a measured one from the Crystallography Open Database"}, "notes_on_the_results": {"notes": ["Sound, from the elastic constants by VASP's BEEF-vdW: in a polycrystal 8.33 km/s lengthwise and 4.86 in shear, from a bulk modulus of 167 GPa, a shear modulus of 104 GPa and a density of 4.41 g/cm³. Its acoustic impedance is 36.7 MRayl.", "The three waves' speeds in km/s are 8.26, 4.91 and 4.91 along a. Over all directions they range from 4.77 to 8.37.", "Debye temperature: 717 K, from a mean speed of 5.39 km/s, which is over the single crystal's directions and weights the slowest waves most.", "Cahill's model gives 1.47 W/(m K) at 300 K for the conductivity that its lattice would have as a glass, which is roughly the least that it could have.", "Slack's formula gives 6.6 W/(m K) at 300 K, for 80 atoms in the primitive cell and a Grüneisen parameter of 1.46, which is only guessed from Poisson's ratio, 0.24. No scattering of phonons was calculated."]}, "run_times": {"this_calculation": ["The learned potential PET-OMat, finite-difference Hessian to precondition DFT's relaxation, 2 runs (80 atoms): 36 s each on 4 vCPUs (AMD EPYC).", "VASP, BEEF-vdW relaxation in a fixed cell for the elastic constants, 2 runs (80 atoms, 3×3×3 k-mesh, 6 steps): 46 to 93 min each on 32 vCPUs.", "Together these used 74 vCPU-hours."]}}